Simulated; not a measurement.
{"material": "amorphous SiO₂/largely crystalline HfO₂ with an oxide layer of Y, at 10.9×10¹⁴ cations/cm²", "family": "thinner and thicker dipole layers between amorphous silica and largely crystalline hafnia", "design": {"dopant": "Y", "codopant": null, "share": 50, "cations": 12}, "added_cations_1e14_per_cm2": {"Y": 10.88}, "method": "Learned potentials made this structure. NEP89 quenched the two films, and PET-MAD relaxed them, and then, with every mass set to 25 u, melted the middle of the stack at 5000 K, held it at 3200 K for 4.5 ps, cooled it to 1400 K in 9 ps and then to 100 K, and relaxed it. r²SCAN at 500 eV (PAW, Γ point, dipole correction) then relaxed it for up to 12 steps, towards 0.12 eV/Å. Atoms tagged 0 stayed where the potentials put them, and those tagged 2 moved as one body. The undoped stacks' and crystalline oxides' values were calculated beforehand in the DFT code, with the same PAW files. A threshold shift is the vacuum step of a blank, which is the same stack with a layer of HfO₂, less this stack's. The blank's layer has as many cations as this one. What HSE06 adds to the blank is taken from a blank with eight. No cell was tested for whether bonds still join the silica to the hafnia.", "check_against_measurements": "At this dose the method failed its check. With La, Al and Y, mean shifts from the blank were 0.37 V off, where predicting no shift gives 0.29, though the three came out in the measured order. From the stack with no layer, which wasn't the check's zero, they were 0.20 V off. The measured values were interpolated or scaled from other doses, and the other elements and quantities are unchecked at this one. Measured with Y alone, in other stacks: −0.14 V for 0.1 nm of its oxide, and −0.22 V for 0.7 nm (Zheng et al., IEEE Transactions on Electron Devices, 2022).", "limits": "There is no silicon channel, gate metal or fixed charge, and the layer was put at the interface by hand. The potentials have no explicit long-range electrostatics. PET-MAD's energies favour large dipoles more than r²SCAN's do, so it probably exaggerates differences between layers. The slab's free faces can set its gap. The melt's height is fixed by an assumed volume for each oxide, which the added thickness mostly repeats.", "note": "This is one small glass. Its step scatters from glass to glass by 0.6 to 1.2 V, depending on the layer, so only the mean of many is a prediction. A state's shares are as the DFT code divides it among the atoms, and another division would give other shares.", "zero_of_the_shifts": "The blank only adds HfO₂ to HfO₂, which should shift nothing, yet its vacuum step lies 0.41 ± 0.05 V from that of the stack with no layer, for an unknown cause. So the zero of these shifts is unsure by about that much, and those from the blank were mostly more negative than the measured ones.", "threshold_shift_of_all_cells_V": {"mean": -0.667, "standard_error": 0.079, "cells": 128, "mean_from_the_stack_with_no_layer": -0.257}, "r2SCAN": {"vacuum_step_hafnia_less_silica_eV": -0.175, "slab_gap_eV": 4.083, "highest_filled_state_shares": {"O": 0.96, "Si": 0.0, "Hf": 0.04, "Y": 0.0}, "lowest_empty_state_shares": {"O": 0.61, "Si": 0.06, "Hf": 0.15, "Y": 0.18}, "threshold_shift_V": -1.077, "largest_force_left_eV_per_angstrom": 0.113, "dopants": {"Y": {"effective_coordination_number": 5.11, "oxygen_bond_angstrom": 2.264, "share_of_its_oxygens_on_Si": 0.31, "share_of_its_oxygens_on_Hf": 0.64}}, "Si_O_Si_bridges": 43, "oxygens_on_one_Si": 10, "O_O_bonds": 0}, "structure_from_the_learned_potentials": {"cell_angstrom": [10.5, 10.5, 31.0], "elements": "O O O O Si O O Si Si Si O O Si O O O O Si Si O O O O O Si Si O Si O O O O O Si Si Si O Si Si Si Si O O O O O O Si O O O O O O O O O O Si Si Si O O Si O O Si O O O Si O O O Hf O O Hf O O O Hf O O Hf O Hf Hf O O O O Hf Hf Hf O O O Hf Hf O O O O O O O Hf Hf Hf Hf O O Hf Hf O O O O Hf O O Hf Hf O Hf O Hf O O O Hf O O O O O O Hf O O O O O Y Y O O O O O O Y Y Y Y O Y O O Y Y O O Y O Y O O O Y O O O", "tags": "010010111110011101101110100110101000000001110010011010100001000001101110212112121222212221121112211222222211111112221111121121121212121222221211111111111111111111111111111111", "positions_angstrom": [[6.782, 2.084, 7.727], [8.97, 5.867, 10.475], [2.41, 1.189, 8.524], [6.141, 0.869, 5.488], [0.477, 9.814, 14.929], [6.708, 7.78, 6.756], [0.003, 0.748, 15.668], [10.38, 1.995, 11.16], [10.302, 5.051, 10.005], [5.946, 8.746, 13.086], [1.746, 6.663, 13.432], [4.824, 8.987, 5.608], [7.979, 6.825, 7.174], [4.96, 2.274, 12.192], [4.791, 6.012, 10.196], [4.141, 4.71, 12.778], [10.348, 5.186, 8.409], [2.362, 0.432, 9.947], [8.418, 7.369, 10.101], [9.706, 1.882, 8.13], [1.201, 1.159, 10.78], [4.984, 8.775, 14.397], [10.175, 3.516, 10.526], [5.014, 4.557, 7.924], [5.14, 0.856, 11.357], [10.426, 5.354, 6.794], [1.465, 5.712, 6.342], [0.532, 6.104, 12.546], [2.091, 9.372, 9.588], [2.702, 5.34, 8.62], [0.898, 5.811, 10.983], [10.083, 3.88, 6.237], [10.108, 2.15, 12.726], [9.359, 0.531, 8.964], [7.016, 2.098, 6.114], [4.957, 0.007, 6.216], [5.346, 5.989, 5.666], [6.513, 0.741, 8.584], [1.21, 9.049, 8.248], [5.143, 7.518, 6.276], [9.977, 2.309, 6.583], [6.886, 7.324, 10.544], [7.568, 8.617, 13.26], [10.449, 4.822, 13.347], [9.336, 6.486, 6.298], [7.905, 10.429, 8.603], [3.686, 0.457, 10.835], [2.366, 6.455, 7.493], [0.948, 1.643, 6.248], [5.688, 10.129, 12.264], [6.099, 1.11, 10.096], [7.331, 5.355, 7.363], [10.03, 9.61, 13.551], [8.602, 1.874, 5.774], [3.839, 3.636, 10.232], [1.222, 7.476, 8.038], [6.362, 3.542, 5.714], [3.753, 7.246, 7.139], [2.174, 0.802, 6.928], [5.965, 6.215, 11.303], [5.979, 4.816, 6.644], [10.334, 9.829, 8.523], [5.356, 10.391, 7.813], [4.13, 4.898, 9.241], [1.809, 9.721, 6.9], [2.0, 10.282, 14.536], [3.732, 3.442, 11.849], [3.577, 0.885, 6.108], [9.238, 1.045, 10.492], [5.368, 7.283, 12.482], [9.113, 8.559, 12.703], [8.545, 7.534, 8.494], [7.686, 5.649, 23.686], [1.114, 5.113, 18.458], [2.434, 6.768, 23.983], [2.412, 6.932, 21.874], [7.729, 0.332, 20.557], [9.436, 1.516, 23.984], [2.095, 2.314, 17.404], [7.684, 8.175, 23.494], [1.393, 3.905, 15.333], [4.184, 4.184, 25.083], [4.176, 2.928, 23.5], [5.935, 8.141, 25.446], [2.434, 1.519, 23.984], [0.427, 2.712, 19.511], [5.936, 6.767, 23.978], [4.184, 9.434, 25.081], [2.437, 5.334, 25.512], [7.464, 2.328, 14.15], [2.463, 6.259, 16.059], [0.681, 8.174, 23.496], [5.985, 7.384, 19.028], [0.274, 1.434, 17.668], [4.226, 2.819, 21.449], [5.938, 5.333, 25.506], [0.683, 2.925, 23.502], [5.3, 9.528, 19.441], [6.966, 10.494, 18.723], [5.936, 1.517, 23.982], [9.435, 2.889, 25.454], [2.432, 8.141, 25.452], [5.935, 0.081, 25.509], [2.436, 0.083, 25.51], [4.184, 0.402, 23.69], [7.684, 2.925, 23.498], [8.534, 3.918, 20.046], [5.694, 3.662, 18.715], [7.572, 2.363, 21.056], [9.664, 4.435, 18.59], [3.998, 8.01, 21.34], [1.015, 0.304, 19.133], [9.424, 1.816, 21.853], [0.684, 9.43, 25.081], [7.685, 9.429, 25.079], [9.436, 0.08, 25.511], [3.836, 4.402, 18.029], [9.521, 7.156, 21.755], [6.003, 7.578, 21.393], [0.569, 1.061, 21.038], [5.861, 3.795, 20.743], [7.686, 0.4, 23.692], [2.276, 3.646, 19.202], [3.179, 3.931, 16.179], [9.434, 8.138, 25.449], [0.731, 8.016, 21.252], [0.67, 7.808, 19.177], [7.686, 4.183, 25.079], [5.842, 1.574, 21.93], [9.434, 5.332, 25.508], [4.017, 2.213, 19.458], [0.686, 4.182, 25.085], [2.421, 1.544, 21.724], [5.934, 2.892, 25.45], [4.014, 7.1, 19.497], [0.686, 0.398, 23.691], [0.687, 5.647, 23.692], [2.434, 2.892, 25.456], [9.437, 6.766, 23.979], [4.176, 8.177, 23.496], [2.641, 9.348, 20.839], [4.184, 5.651, 23.691], [6.064, 0.433, 16.83], [2.94, 4.238, 20.906], [7.731, 1.823, 16.223], [8.487, 3.942, 12.913], [6.701, 4.909, 11.854], [2.369, 2.849, 12.369], [10.238, 9.737, 21.292], [0.237, 8.504, 15.907], [5.985, 7.587, 17.102], [7.788, 8.454, 19.186], [4.16, 10.404, 15.728], [3.327, 0.093, 19.183], [2.497, 7.307, 17.97], [3.785, 6.608, 14.118], [4.714, 5.103, 15.375], [9.561, 8.38, 17.871], [3.88, 2.327, 15.157], [7.53, 5.023, 14.48], [0.422, 5.886, 15.392], [8.02, 8.85, 21.447], [6.422, 3.511, 16.748], [9.225, 6.058, 17.201], [1.396, 2.096, 14.064], [8.877, 0.119, 17.731], [6.905, 5.718, 16.39], [9.785, 7.112, 12.985], [9.464, 2.979, 17.246], [6.552, 5.487, 18.643], [5.674, 3.561, 14.132], [3.13, 9.412, 17.346], [6.88, 2.026, 18.99], [9.101, 8.548, 11.04]]}, "structure_after_r2SCAN": {"cell_angstrom": [10.5, 10.5, 31.0], "elements": "O O O O Si O O Si Si Si O O Si O O O O Si Si O O O O O Si Si O Si O O O O O Si Si Si O Si Si Si Si O O O O O O Si O O O O O O O O O O Si Si Si O O Si O O Si O O O Si O O O Hf O O Hf O O O Hf O O Hf O Hf Hf O O O O Hf Hf Hf O O O Hf Hf O O O O O O O Hf Hf Hf Hf O O Hf Hf O O O O Hf O O Hf Hf O Hf O Hf O O O Hf O O O O O O Hf O O O O O Y Y O O O O O O Y Y Y Y O Y O O Y Y O O Y O Y O O O Y O O O", "tags": "010010111110011101101110100110101000000001110010011010100001000001101110212112121222212221121112211222222211111112221111121121121212121222221211111111111111111111111111111111", "positions_angstrom": [[6.782, 2.084, 7.727], [8.96, 5.835, 10.466], [2.41, 1.189, 8.524], [6.141, 0.869, 5.488], [0.526, 9.814, 14.795], [6.708, 7.78, 6.756], [0.065, 0.742, 15.534], [10.414, 1.987, 11.158], [10.311, 5.044, 9.996], [5.971, 8.756, 13.045], [1.755, 6.723, 13.324], [4.824, 8.987, 5.608], [7.979, 6.825, 7.174], [4.931, 2.278, 12.176], [4.766, 6.039, 10.174], [4.12, 4.731, 12.73], [10.348, 5.186, 8.409], [2.375, 0.413, 9.944], [8.421, 7.343, 10.091], [9.706, 1.882, 8.13], [1.201, 1.095, 10.78], [4.996, 8.772, 14.341], [10.223, 3.505, 10.501], [5.014, 4.557, 7.924], [5.145, 0.873, 11.346], [10.426, 5.354, 6.794], [1.465, 5.712, 6.342], [0.543, 6.145, 12.461], [2.109, 9.356, 9.572], [2.702, 5.34, 8.62], [0.906, 5.874, 10.894], [10.083, 3.88, 6.237], [10.139, 2.151, 12.714], [9.359, 0.531, 8.964], [7.016, 2.098, 6.114], [4.957, 0.007, 6.216], [5.346, 5.989, 5.666], [6.513, 0.741, 8.584], [1.21, 9.049, 8.248], [5.143, 7.518, 6.276], [9.977, 2.309, 6.583], [6.885, 7.311, 10.495], [7.592, 8.64, 13.219], [10.466, 4.842, 13.209], [9.336, 6.486, 6.298], [7.905, 10.429, 8.603], [3.706, 0.432, 10.811], [2.366, 6.455, 7.493], [0.948, 1.643, 6.248], [5.71, 10.146, 12.238], [6.103, 1.134, 10.086], [7.331, 5.355, 7.363], [10.07, 9.646, 13.427], [8.602, 1.874, 5.774], [3.874, 3.626, 10.202], [1.222, 7.476, 8.038], [6.362, 3.542, 5.714], [3.753, 7.246, 7.139], [2.174, 0.802, 6.928], [5.96, 6.214, 11.267], [5.979, 4.816, 6.644], [10.334, 9.829, 8.523], [5.356, 10.391, 7.813], [4.13, 4.898, 9.241], [1.809, 9.721, 6.9], [2.052, 10.271, 14.406], [3.722, 3.453, 11.82], [3.577, 0.885, 6.108], [9.248, 1.06, 10.484], [5.398, 7.298, 12.436], [9.131, 8.579, 12.644], [8.545, 7.534, 8.494], [7.779, 5.61, 23.47], [1.194, 5.098, 18.324], [2.527, 6.729, 23.767], [2.508, 6.914, 21.654], [7.81, 0.34, 20.334], [9.529, 1.477, 23.768], [2.103, 2.317, 17.221], [7.777, 8.136, 23.278], [1.31, 3.924, 15.249], [4.277, 4.145, 24.867], [4.269, 2.889, 23.284], [6.028, 8.102, 25.23], [2.527, 1.48, 23.768], [0.464, 2.696, 19.353], [6.03, 6.728, 23.762], [4.277, 9.394, 24.865], [2.53, 5.295, 25.297], [7.45, 2.333, 14.024], [2.444, 6.201, 15.926], [0.774, 8.135, 23.281], [6.099, 7.343, 18.918], [0.295, 1.438, 17.514], [4.31, 2.776, 21.246], [6.031, 5.293, 25.291], [0.776, 2.886, 23.286], [5.34, 9.512, 19.335], [6.998, 10.454, 18.546], [6.029, 1.478, 23.767], [9.528, 2.85, 25.239], [2.525, 8.102, 25.236], [6.028, 0.042, 25.294], [2.529, 0.044, 25.295], [4.277, 0.363, 23.475], [7.777, 2.886, 23.283], [8.595, 3.94, 19.898], [5.716, 3.601, 18.494], [7.65, 2.35, 20.849], [9.737, 4.422, 18.455], [4.086, 8.015, 21.137], [1.051, 0.287, 18.951], [9.5, 1.789, 21.643], [0.778, 9.391, 24.866], [7.778, 9.39, 24.864], [9.529, 0.04, 25.295], [3.857, 4.394, 17.878], [9.601, 7.125, 21.542], [6.092, 7.545, 21.187], [0.639, 1.026, 20.866], [5.923, 3.751, 20.513], [7.779, 0.361, 23.477], [2.325, 3.6, 19.058], [3.128, 4.05, 16.047], [9.527, 8.099, 25.233], [0.81, 7.984, 21.065], [0.72, 7.792, 18.998], [7.78, 4.144, 24.863], [5.928, 1.537, 21.716], [9.527, 5.293, 25.293], [4.078, 2.182, 19.238], [0.779, 4.142, 24.87], [2.523, 1.491, 21.494], [6.027, 2.853, 25.235], [4.108, 7.084, 19.301], [0.779, 0.359, 23.476], [0.78, 5.608, 23.477], [2.527, 2.853, 25.24], [9.53, 6.727, 23.764], [4.269, 8.138, 23.281], [2.679, 9.312, 20.646], [4.277, 5.612, 23.476], [6.032, 0.459, 16.686], [3.017, 4.195, 20.74], [7.74, 1.81, 16.094], [8.498, 3.922, 12.81], [6.672, 4.897, 11.81], [2.327, 2.88, 12.254], [10.307, 9.706, 21.106], [0.271, 8.498, 15.748], [6.268, 7.678, 17.005], [7.877, 8.452, 19.076], [4.156, 10.427, 15.601], [3.368, 0.06, 19.016], [2.528, 7.251, 17.846], [3.776, 6.658, 14.022], [4.759, 5.216, 15.294], [9.596, 8.376, 17.709], [3.802, 2.448, 14.979], [7.66, 5.035, 14.388], [0.346, 5.885, 15.264], [8.13, 8.871, 21.276], [6.394, 3.504, 16.509], [9.287, 6.05, 17.062], [1.465, 2.114, 14.024], [8.885, 0.088, 17.522], [6.97, 5.751, 16.257], [9.787, 7.132, 12.941], [9.468, 2.972, 17.122], [6.557, 5.442, 18.453], [5.692, 3.598, 14.109], [3.186, 9.362, 17.189], [6.966, 2.013, 18.742], [9.106, 8.543, 10.986]]}, "run_times": ["melt and quench of 2 cells with the learned potential PET-MAD, 64 runs (174 atoms): 2,222 to 5,512 s each on 4 vCPUs (AMD EPYC, Intel Xeon).", "r²SCAN relaxation, 128 runs (174 atoms): 111 to 937 s each on 16 vCPUs (AMD EPYC, Intel Xeon).", "HSE06 single point, 4 runs (174 atoms): 446 to 554 s each on 16 vCPUs (AMD EPYC)."]}